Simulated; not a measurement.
{"fragment": "CH2CHCH", "formula": "C3H4", "covered_by": "Al(CH3)*, 6 in the cell, or 6.4 a nm²", "face": "NiAl(110)", "about": "Part of a network of reactions for the thermal atomic layer deposition of NiAl on itself. The slab was cut from the crystal at rev-vdW-DF2's lattice (a = 2.881 Å), and is 6.2 Å thick, with its lowest 50% of atoms held and Al and Ni outermost. In rev-vdW-DF2 it had the lowest surface energy of 8 endings of 5 low-index faces that aren't polar, each in its smallest cell, at chemical potentials midway between those of the film's equilibria with its two neighbouring solids. In rev-vdW-DF2's tests of this slab with Cl, CO and an adatom, a finer k-mesh than the energies' moved an energy of adsorption by up to 0.02 eV (1.2%), a wider cell (where the site was the same) by 0.01 eV (1.1%), and more held layers by 0.04 eV (2.9%), where the percentages are of those energies' mean size.", "method": "Plane-wave PAW DFT in our DFT code. rev-vdW-DF2 made the structures and vibrations, from starts that learned potentials proposed, and r²SCAN+rVV10, optB88-vdW and RPBE are single points on those structures. optB88-vdW is close kin to rev-vdW-DF2, so their agreement shows little. RPBE has no dispersion, so it binds large fragments too weakly, to the slab and to each other. A star marks what is adsorbed. Energies are electronic, with no zero-point energy unless they say so. PET-MAD ran with D3 dispersion. The slab is Al32Ni32, with its lowest 32 atoms held, in a cell of 0.94 nm² by 25 Å, with a dipole correction. Its k-mesh is 2×2 shifted for structures and 3×3 for energies, which are extrapolated from a Gaussian smearing of 0.2 eV. Each energy had a search for lower electronic states. rev-vdW-DF2's also tested for a magnet, and the other methods have spin only where it found one. In a bond or a structure the slab's atoms are marked (s) and the layer's (l), and z is from the slab's highest atom under the layer alone. Atoms count as bonded within 1.22 times the sum of their covalent radii plus 0.1 Å, and hollows of different stacking aren't told apart. Wavenumbers are with the slab held still, so by the reduced mass the stretch of a bond to one of its atoms is too low, by up to about half where that atom is much the lighter. The layer is held still too, so the stretch of a heavy atom's bond to one of its light atoms can be several times too low. The layer's copies are spectators, and whatever the equation names is added to them. Every structure has that same count, which stay whole on the slab but are arranged anew, and its energy is taken against the layer alone, as its own search arranged it, which needn't be the lowest way. What is added can squeeze the spectators into the rest of a small cell, which can cost more than on a wide face at this coverage. Only a metal atom that is added, bare or in a complex, may bond to spectators, and not if one of its ligands is their like. Any other bond to one counts as another species, and so as another step. Whether such a layer would form, or last at a process's temperature, isn't tested here.", "the_layer_alone_in_rev-vdW-DF2": {"copies_by_their_bonds": {"Al to 2 Al and 2 Ni": 6}, "contacts_of_bonding_length_between_copies": {"Al–Al": 4}}, "known_errors": ["Against 9 binding energies of H, O and small molecules on Ru, Rh and Ir, derived from measurements, the mean absolute error was 0.33 eV (29% of the mean size) in rev-vdW-DF2, 0.49 (43%) in r²SCAN+rVV10, 0.33 (29%) in optB88-vdW and 0.29 (25%) in RPBE. In rev-vdW-DF2, all of them were too strong. RPBE's error is mostly that of NH₃ and two alkanes, which it binds too weakly or not at all. In rev-vdW-DF2, 7 differences between them of over 0.2 eV (0.61 on average) were 25% off, and 100% had the right sign. So rev-vdW-DF2 missed our pass mark (0.2 eV and 25%, with differences under 50% off and 85% right in sign). Trends between faces are barely tested. No measured case had a halogen, a precursor or a large ligand, or was on Mo or a compound.", "That check is of clean faces. Among spectators only two values were checked, water's binding among O on Ru and CO's barrier to burning among O on Rh (with 0.44 of a layer, against the measured 0.5), and the mean absolute error was 0.18 eV (20% of the mean size) in rev-vdW-DF2, 0.33 (37%) in r²SCAN+rVV10, 0.18 (21%) in optB88-vdW and 0.27 (30%) in RPBE. These are too few for a pass.", "A lower arrangement may exist. A fragment that is no step's reactant has seldom had such a start.", "Of 161 random states and tops on covered faces, a search twice as long from another seed found one lower by over 0.1 eV for 29 (18%), by 1.12 eV at most, and only a higher one for 25. It found one for 1 of the 2 that had none.", "In 14 random cases with no spin in the narrower cells, VASP's r²SCAN+rVV10 gave the saddles' heights over their two ends within 0.008 eV of this program's on average (1.0% of their mean size), and 0.04 eV at worst."], "search": "The learned potential PET-MAD relaxed 56 starts, and then 32 changes to the lowest. Some were set aside, as it bonded to a spectator (39 starts); a spectator broke up (3 starts); it broke up (1 start). Another learned potential relaxed the lowest again. DFT relaxed 4 of the proposed structures.", "reaction": "3 CH4(g) → CH2CHCH* + 4 H2(g)", "its_energy_eV": {"covered": {"rev-vdW-DF2": 4.62, "r²SCAN+rVV10": 4.79, "optB88-vdW": 4.68, "RPBE": 6.42, "range": "1.80 eV, 35% of their mean size (0.17 eV without RPBE)", "signs": "agree"}, "clean": {"rev-vdW-DF2": 3.38, "r²SCAN+rVV10": 3.58, "optB88-vdW": 3.39, "RPBE": 4.54}}, "rise_from_the_clean_face_eV": {"rev-vdW-DF2": 1.24, "r²SCAN+rVV10": 1.21, "optB88-vdW": 1.29, "RPBE": 1.88, "range": "0.67 eV, 48% of their mean size (0.08 eV without RPBE)", "signs": "agree"}, "in_rev-vdW-DF2": {"bonded": "C to 1 Al and 1 Ni (×2); C to 1 Ni; H to 1 Ni", "bonded_on_the_clean_face": "C to 1 Al and 1 Ni (×2); C to 1 Ni", "bonds_to_the_slab_Å": {"C1–Al(s)": [2.02], "C1–Ni(s)": [2.07], "C3–Ni(s)": [2.18], "C5–Al(s)": [2.06], "C5–Ni(s)": [2.31], "H7–Ni(s)": [1.75]}, "own_bonds_Å": {"C1–H2": 1.1, "C1–C3": 1.4, "C3–H4": 1.1, "C3–C5": 1.48, "C5–H6": 1.1, "C5–H7": 1.16}, "bader_charge_e": -1.58, "bader_charges_e": {"C1": -0.78, "H2": -0.03, "C3": -0.11, "H4": 0.02, "C5": -0.63, "H6": 0.02, "H7": -0.07}, "work_function_eV": {"the_layer_alone": 4.16, "with_it": 4.04}, "wavenumbers_cm-1": "186 229 259 361 428 478 581 643 766 877 938 1022 1106 1149 1224 1350 1383 2263 2926 2980 3007", "to_the_nearest_spectators_Å": ["H7–Al(l) 2.20", "H2–Al(l) 2.57", "H4–H(l) 2.78"], "structure_Å": "C1 0.00 0.00 1.47; H2 0.07 0.97 1.98; C3 1.01 -0.90 1.83; H4 1.81 -0.59 2.52; C5 0.83 -2.35 1.61; H6 1.10 -2.99 2.46; H7 -0.33 -2.45 1.58; Al(s) -1.39 -0.35 0.04; Ni(s) 1.20 -0.16 -0.21; Al(s) 1.86 -2.67 -0.14; Ni(s) -0.66 -2.90 -0.07; Al(l) -1.88 -3.98 1.85; Al(l) -1.32 3.12 1.75; H(l) 2.39 1.80 3.81"}, "doubts": ["Some of these results are doubtful; see the notes after them."], "notes_on_the_results": {"doubts": ["In rev-vdW-DF2 2 of 4 starts of CH2CHCH* didn't stay as they were. The lowest of those bonded to a spectator, or changed or pushed off one, 0.19 eV below the given state, which may be short-lived."]}, "run_times": ["a search for a fragment's layers with the learned potential PET-MAD (119 atoms): 1,716 s on 16 vCPUs (AMD EPYC).", "anneals by molecular dynamics, and relaxations with a learned potential, and not DFT (94 atoms): 139 s on one shared H100.", "relaxations with a learned potential, and not DFT, 2 runs (94 to 101 atoms): 1 s each on one shared H100.", "rev-vdW-DF2 relaxation of a slab in our DFT code, 9 runs (94 to 101 atoms): 92 to 211 s each on 16 vCPUs (AMD EPYC, Intel Xeon).", "rev-vdW-DF2 single point on a slab in our DFT code, with a search for lower electronic states, 3 runs (94 to 101 atoms): 32 to 221 s each on 16 vCPUs (AMD EPYC, Intel Xeon).", "a search for a fragment's poses with the learned potential PET-MAD (71 atoms): 145 s on 16 vCPUs (AMD EPYC).", "a search for a fragment's poses among spectators with the learned potential PET-MAD (101 atoms): 430 s on 16 vCPUs (AMD EPYC).", "r²SCAN+rVV10 single point on a slab in our DFT code, with a search for lower electronic states, 2 runs (94 to 101 atoms): 92 to 174 s each on 16 vCPUs (AMD EPYC).", "optB88-vdW single point on a slab in our DFT code, with a search for lower electronic states, 2 runs (94 to 101 atoms): 35 to 41 s each on 16 vCPUs (AMD EPYC).", "RPBE single point on a slab in our DFT code, with a search for lower electronic states, 2 runs (94 to 101 atoms): 22 to 59 s each on 16 vCPUs (AMD EPYC, Intel Xeon).", "rev-vdW-DF2 force constants of an adsorbate by finite differences in our DFT code, 2 runs (101 atoms): 228 to 809 s each on 16 vCPUs (AMD EPYC, Intel Xeon)."]}